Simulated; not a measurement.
{"film": "amorphous GeO₂", "guest": "Ti", "method": "Plane-wave PAW DFT in our DFT code, at Γ, in fixed periodic cells with one added atom of the guest. Many starts were proposed by a learned potential, and r²SCAN found every structure here, with a cutoff of 330 eV, coarse grids and a held total spin. Energies are single points at those structures, with a free spin and the program's search for lower electronic states, in r²SCAN, r²SCAN+rVV10 and PBEsol at 570 eV, and in HSE06 and DD-PBE0 at 510 eV. (The cutoffs are smooth, and the program's warnings quote their upper ends, 10% higher.) Another method may prefer another site, spin or path than r²SCAN's. DD-PBE0 is PBE0 with 1/ε∞ of exact exchange, here 0.4. A full shell with a wide gap was tested for a magnetic state only in r²SCAN. There is no spin–orbit coupling, and no thermal or zero-point term. A cell's highest filled and lowest empty Kohn–Sham levels are given where they lie at the guest, shifted for its images, which can put them outside the gap.", "cells": "The film is modelled by 6 periodic cells, with no surface, which were chosen from 11 for a low energy and a wide gap. First the learned potential PET-MAD-S 1.6 quenched them from the melt at a median rate of about 60 K/ps, with springs to keep hot anions from pairing. r²SCAN, in an earlier build of our DFT code, then aged each by keeping whichever of over 100 local disturbances lowered it, and r²SCAN+rVV10 relaxed it to zero stress. This record uses 2 of them.", "check_against_measurements": "We found no measured energy of solution or charge level to check these against. Ten ions' bonds in silica, two silicate glasses and As₂Se₃ were a mean of 3.7% from those in X-ray absorption, and mostly too long, which missed our mark of 3%. The measured ions have compensating charges nearby, which these lack, and six are in a glass of another composition.", "known_errors": "Cells scatter by a median 0.14 eV, and in 10 trials another seed's first search moved the stablest energy by a mean of 0.15 eV (each about 6% of a typical one), and at worst by 0.65 eV. In cells four times as large, 9 energies at charge +1 moved by a mean of 0.02 eV (about 1%), 16 at +2 by 0.10 eV (2%), and 10 at higher charges by 0.25 eV (5%), and at worst by 0.53 eV. About a tenth of charged sites have a potential that is centred away from the guest, and can be further off. VASP's r²SCAN, at the same structures, differed from 21 energies of solution by a mean of 0.04 eV (1.5%). A search twice as hard found a site over 0.1 eV lower for 16 of 81 charges, and ended that much higher for 3. Real films have rarer and deeper sites, and other defects, than a few small cells do, and their density may differ.", "film_alone": {"atoms_in_a_cell": {"Ge": 36, "O": 72}, "density_g_per_cm3": 3.45, "r²SCAN_permittivity_at_Γ_as_a_median_of_three_cells": {"static": 5.12, "optical": 2.5}, "gap_at_Γ_eV": {"r²SCAN": 4.08, "r²SCAN+rVV10": 4.04, "PBEsol": 3.39, "HSE06": 5.33, "DD-PBE0": 7.73}}, "definitions": "An energy of solution is that of moving one atom from its own crystal (hcp Ti, relaxed in each semilocal method on a dense mesh), or from the vacuum, to the lowest site found in a cell. Any electrons go to or from the middle of that method's gap. A real contact sets another Fermi level, and each eV higher adds the charge × 1 eV, so a negative energy needn't mean that the metal dissolves. A charge is the whole cell's, and needn't be the guest's oxidation state. Its images are corrected by Kumagai and Oba's scheme. Charges from 0 to +3 were tried. A learned potential relaxed over 100 starts in a cell, in its voids and its bonds, and at each charge r²SCAN relaxed the lowest few and some others. The guest replaces no atom, so a slow reaction with the film could end lower. A charge has values only if r²SCAN leaves no loose electron, hole or spin in the film in at least half of the cells, though the film's own bonds may take up or give a pair of electrons. A level under 0 or over the gap lies in a band. Two of the film's atoms count as bonded up to 0.33 Å over their covalent radii's sum, unless both are Si, Ge, B or P and they share two or more N, O or C neighbours. A bond is listed as broken or made only if their distance also changes by over 0.5 Å, and a metal's contacts with metals, Si or Ge aren't listed.", "stablest_charge_at_mid-gap": {"r²SCAN": "+2", "r²SCAN+rVV10": "+2", "PBEsol": "+2", "HSE06": "+2", "DD-PBE0": "+2"}, "its_mean_energy_of_solution_eV": {"from_its_crystal": {"r²SCAN": -4.69, "r²SCAN+rVV10": -4.8, "PBEsol": -4.73}, "from_the_free_atom": {"r²SCAN": -9.33, "r²SCAN+rVV10": -9.68, "PBEsol": -10.56, "HSE06": -9.13, "DD-PBE0": -8.77}}, "references'_moments_μB": {"the_free_atom": {"r²SCAN": 4.0, "r²SCAN+rVV10": 4.0, "PBEsol": 4.0, "HSE06": 2.0, "DD-PBE0": 2.0}}, "mean_charge_levels_over_the_valence_edge_eV": {"r²SCAN": {"+3/+2": -0.25, "+2/0": 2.15}, "r²SCAN+rVV10": {"+3/+2": -0.25, "+2/0": 2.16}, "PBEsol": {"+3/+2": -0.55, "+2/0": 1.94}, "HSE06": {"+3/+2": 0.53, "+2/0": 3.05}, "DD-PBE0": {"+3/+2": 1.91, "+2/0": 4.46}}, "methods_agree_on": {"the_stablest_charge": true, "the_sign_from_its_crystal": true, "the_sign_from_the_free_atom": true}, "by_charge": {"0": {"mean_from_its_crystal_eV": {"r²SCAN": -4.47, "r²SCAN+rVV10": -4.52, "PBEsol": -4.24}, "mean_from_the_free_atom_eV": {"r²SCAN": -9.11, "r²SCAN+rVV10": -9.4, "PBEsol": -10.07, "HSE06": -8.35, "DD-PBE0": -7.58}, "r²SCAN_lowest_sites": {"cell 1": {"from_its_crystal_eV": -4.54, "film's_bonds_changed": {"broken": {"Ge–O": 5}, "made": {"Ge–O": 2}}, "neighbours_Å": "O 1.81, O 1.82, O 1.83, O 1.97, O 2.10", "guest's_Bader_charge_e": 2.33, "cell's_moment_μB": 0, "highest_filled_level": {"over_the_film's_valence_edge_eV": 1.01, "share_on_the_guest": 0.01}, "atoms_within_3.6_Å_of_the_guest_xyz": "O 0.56 -0.76 1.55; O -1.79 0.24 -0.25; O 0.29 1.73 0.52; O 1.46 0.19 -1.30; O -0.02 -1.73 -1.19; Ge 0.67 2.18 2.15; Ge 2.09 -0.43 2.35; Ge 1.55 -1.45 -2.46; Ge -1.58 -2.43 -1.52; Ge 2.47 1.60 -1.53; Ge -3.32 0.60 0.52; O -2.43 -2.58 -0.01"}, "cell 2": {"from_its_crystal_eV": -4.4, "film's_bonds_changed": {"broken": {"Ge–O": 3}}, "neighbours_Å": "O 1.80, O 1.85, O 1.86, O 1.95, O 2.02", "guest's_Bader_charge_e": 2.35, "cell's_moment_μB": 0, "highest_filled_level": {"over_the_film's_valence_edge_eV": 1.32, "share_on_the_guest": 0.01}, "atoms_within_3.6_Å_of_the_guest_xyz": "O -0.65 1.56 0.64; O 1.83 -0.31 0.09; O 0.07 0.43 -1.81; O -1.52 -1.17 -0.36; O -0.19 -1.06 1.71; Ge 0.98 -0.60 -2.88; Ge -1.40 -2.57 1.18; O 1.00 -2.19 -2.17; Ge -1.68 2.04 1.96; Ge 3.05 -0.81 1.21; O -0.15 -3.45 0.17; Ge -2.43 -1.72 -1.78; O 1.75 1.88 2.41; Ge 0.82 -1.62 3.03"}}}, "+1": {"mean_from_its_crystal_eV": {"r²SCAN": -4.09, "r²SCAN+rVV10": -4.15, "PBEsol": -3.69}, "mean_from_the_free_atom_eV": {"r²SCAN": -8.74, "r²SCAN+rVV10": -9.03, "PBEsol": -9.52, "HSE06": -8.45, "DD-PBE0": -8.13}, "r²SCAN_lowest_sites": {"cell 1": {"from_its_crystal_eV": -3.91, "charge_correction_in_that_eV": 0.33, "film's_bonds_changed": {"broken": {"Ge–O": 1}}, "neighbours_Å": "O 1.79, O 2.05, O 2.07, O 2.09, O 2.17", "guest's_Bader_charge_e": 2.02, "cell's_moment_μB": 1.0, "guest's_Hirshfeld_moment_μB": 0.93, "highest_filled_level": {"over_the_film's_valence_edge_eV": 2.54, "share_on_the_guest": 0.84}, "atoms_within_3.6_Å_of_the_guest_xyz": "O 0.33 1.37 -1.10; O -0.76 -1.90 0.15; O -1.94 0.29 0.67; O 0.05 -0.41 2.05; O 2.00 -0.73 0.41; Ge -1.72 -1.27 1.79; Ge 1.59 -1.26 2.11; Ge 0.23 2.02 -2.72; O 1.24 -1.22 -2.93; Ge -3.21 1.48 0.38"}, "cell 2": {"from_its_crystal_eV": -4.27, "charge_correction_in_that_eV": 0.33, "film's_bonds_changed": {"broken": {"Ge–O": 3}}, "neighbours_Å": "O 1.78, O 1.80, O 1.81, O 2.06, O 2.13, O 2.67", "guest's_Bader_charge_e": 2.32, "cell's_moment_μB": 1.0, "guest's_Hirshfeld_moment_μB": 0.03, "highest_filled_level": {"over_the_film's_valence_edge_eV": 0.95, "share_on_the_guest": 0.03}, "lowest_empty_level": {"over_the_film's_valence_edge_eV": 2.67, "share_on_the_guest": 0.07}, "atoms_within_3.6_Å_of_the_guest_xyz": "O 0.30 -1.76 -0.10; O 1.62 0.67 0.42; O -0.09 0.47 -1.75; O -2.06 -0.12 0.02; O -0.67 0.00 2.02; O -1.06 2.43 0.34; Ge -2.52 -0.44 1.84; Ge 2.83 0.16 1.56; Ge -2.78 -0.88 -1.43; Ge -0.66 -3.13 -0.75; Ge 0.73 1.58 -2.80; Ge 0.41 -0.68 3.28; O -1.97 -2.40 -1.70"}}}, "+2": {"mean_from_its_crystal_eV": {"r²SCAN": -4.69, "r²SCAN+rVV10": -4.8, "PBEsol": -4.73}, "mean_from_the_free_atom_eV": {"r²SCAN": -9.33, "r²SCAN+rVV10": -9.68, "PBEsol": -10.56, "HSE06": -9.13, "DD-PBE0": -8.77}, "r²SCAN_lowest_sites": {"cell 1": {"from_its_crystal_eV": -4.56, "charge_correction_in_that_eV": 1.2, "film's_bonds_changed": {"broken": {"Ge–O": 2}, "made": {"Ge–O": 1}}, "neighbours_Å": "O 1.76, O 1.77, O 1.96, O 2.05, O 2.08", "guest's_Bader_charge_e": 2.31, "cell's_moment_μB": 0, "highest_filled_level": {"over_the_film's_valence_edge_eV": -0.73, "share_on_the_guest": 0.01}, "lowest_empty_level": {"over_the_film's_valence_edge_eV": 2.71, "share_on_the_guest": 0.52}, "atoms_within_3.6_Å_of_the_guest_xyz": "O -1.75 0.00 -0.17; O 0.28 1.59 0.72; O 1.00 0.27 -1.66; O 0.10 -1.14 1.71; O 0.42 -1.93 -0.65; Ge 0.39 -2.78 0.89; Ge 0.88 -1.56 -2.51; Ge -0.95 2.88 0.70; Ge -3.13 -0.78 0.62; Ge -1.13 -0.82 3.05; Ge 1.45 1.61 -2.81; O -1.61 3.03 -0.91"}, "cell 2": {"from_its_crystal_eV": -4.81, "charge_correction_in_that_eV": 1.13, "film's_bonds_changed": {"broken": {"Ge–O": 3}, "made": {"Ge–O": 3}}, "neighbours_Å": "O 1.79, O 1.80, O 1.83, O 2.05, O 2.27", "guest's_Bader_charge_e": 2.31, "cell's_moment_μB": 0, "highest_filled_level": {"over_the_film's_valence_edge_eV": -0.89, "share_on_the_guest": 0.01}, "atoms_within_3.6_Å_of_the_guest_xyz": "O 1.26 1.26 0.00; O -1.46 0.53 -0.91; O -0.76 -0.21 1.65; O 0.28 -2.03 -0.05; O 0.99 -0.61 -1.95; Ge 1.46 -2.24 -1.39; Ge -3.09 -0.04 -0.60; O -1.27 2.80 0.99; Ge -2.29 -0.90 2.14; O -2.48 -1.90 -0.96; Ge 1.76 2.56 -1.13; Ge -1.36 -3.26 -0.09; Ge 1.30 0.54 -3.28"}}}, "+3": {"mean_from_its_crystal_eV": {"r²SCAN": -2.39, "r²SCAN+rVV10": -2.53, "PBEsol": -2.48}, "mean_from_the_free_atom_eV": {"r²SCAN": -7.04, "r²SCAN+rVV10": -7.41, "PBEsol": -8.3, "HSE06": -6.99, "DD-PBE0": -6.82}, "r²SCAN_lowest_sites": {"cell 1": {"from_its_crystal_eV": -2.41, "charge_correction_in_that_eV": 2.53, "film's_bonds_changed": {"broken": {"Ge–O": 2}, "made": {"Ge–O": 2}}, "neighbours_Å": "O 1.75, O 1.75, O 2.00, O 2.01, O 2.18", "guest's_Bader_charge_e": 2.3, "cell's_moment_μB": 1.0, "guest's_Hirshfeld_moment_μB": 0.01, "atoms_within_3.6_Å_of_the_guest_xyz": "O -1.74 -0.02 -0.20; O 0.24 1.64 0.57; O 1.15 0.18 -1.63; O 0.12 -1.13 1.65; O 0.45 -2.01 -0.70; Ge 0.42 -2.82 0.90; Ge 1.23 -1.60 -2.32; Ge -1.01 2.92 0.67; Ge -3.12 -0.77 0.64; Ge -1.09 -0.78 3.05; Ge 1.50 1.57 -2.79"}, "cell 2": {"from_its_crystal_eV": -2.38, "charge_correction_in_that_eV": 2.45, "film's_bonds_changed": {"broken": {"Ge–O": 3}, "made": {"Ge–O": 3}}, "neighbours_Å": "O 1.77, O 1.80, O 1.83, O 2.17, O 2.21", "guest's_Bader_charge_e": 2.31, "cell's_moment_μB": 1.0, "guest's_Hirshfeld_moment_μB": 0.01, "lowest_empty_level": {"over_the_film's_valence_edge_eV": -0.12, "share_on_the_guest": 0.02}, "atoms_within_3.6_Å_of_the_guest_xyz": "O 1.21 1.29 0.03; O -1.48 0.54 -0.86; O -0.73 -0.29 1.65; O 0.96 -0.65 -1.84; O 0.25 -2.19 -0.05; Ge 1.48 -2.31 -1.40; Ge -3.16 0.15 -0.50; O -1.29 2.76 1.03; O -2.47 -1.96 -0.83; Ge -2.27 -0.89 2.18; Ge 1.73 2.58 -1.12; Ge -1.36 -3.11 0.02; Ge 1.28 0.50 -3.21"}}}}, "doubts": ["Some of these results are doubtful; see the notes after them."], "notes_on_the_results": {"doubts": ["At charge +1, the cells' sites rank quite differently in DD-PBE0 than in r²SCAN, so the mean there is probably too high, and its levels unsure.", "At charge +3 in cell 1, in PBEsol, a hole lies in the film, or in a new bond between its anions.", "At charge +3 in cell 1, in r²SCAN, r²SCAN+rVV10, HSE06 and DD-PBE0, much of the spin lies in the film, away from the guest."]}, "run_times": ["the guest's starting places, by geometry alone, 2 runs: 9 to 13 s each on 4 vCPUs (AMD EPYC 9755).", "relaxations with a learned potential, and not DFT, 16 runs (109 atoms): 3 to 24 s each on one shared H100.", "relaxations at each charge, in r²SCAN at the searches' cutoff, in our DFT code, 2 runs (109 atoms): 157 to 202 s each on one H100.", "single points in r²SCAN, then r²SCAN+rVV10, then PBEsol, with the search for lower states, in our DFT code, 10 runs (108 to 109 atoms): 54 to 694 s each on 8 vCPUs (AMD EPYC, AMD EPYC 9755).", "single points in HSE06, then DD-PBE0, with the search for lower states, in our DFT code, 2 runs (108 atoms): 15 s each on one H200.", "relaxations at each charge, in r²SCAN at the searches' cutoff, in our DFT code (109 atoms): 1,018 s on 4 vCPUs (AMD EPYC 9755).", "single points in HSE06, then DD-PBE0, with the search for lower states, in our DFT code, 8 runs (109 atoms): 28 to 58 s each on one H100.", "relaxations of the film with the guest taken out, in r²SCAN at the searches' cutoff, in our DFT code, 2 runs (108 atoms): 910 to 1,103 s each on 4 vCPUs (AMD EPYC 9755).", "single points in r²SCAN, with the search for lower states, in our DFT code, 2 runs (108 atoms): 205 to 276 s each on 8 vCPUs (AMD EPYC 9755).", "the free atom in r²SCAN, in our DFT code (1 atoms): 245 s on 8 vCPUs (AMD EPYC).", "the free atom in r²SCAN+rVV10, in our DFT code (1 atoms): 95 s on 8 vCPUs (AMD EPYC).", "the free atom in PBEsol, in our DFT code (1 atoms): 60 s on 8 vCPUs (AMD EPYC).", "the free atom in HSE06, in our DFT code (1 atoms): 80 s on 8 vCPUs (AMD EPYC).", "the free atom in DD-PBE0, in our DFT code (1 atoms): 223 s on 8 vCPUs (AMD EPYC 9755).", "the guest's own crystal, relaxed in r²SCAN, in our DFT code (2 atoms): 14 s on 8 vCPUs (AMD EPYC).", "the guest's own crystal, relaxed in r²SCAN+rVV10, in our DFT code (2 atoms): 18 s on 8 vCPUs (AMD EPYC).", "the guest's own crystal, relaxed in PBEsol, in our DFT code (2 atoms): 10 s on 8 vCPUs (AMD EPYC)."]}